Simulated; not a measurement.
{"formula": "(NH4)2Zn5(HPO3)6·4H2O", "space_group": "P-1", "property": "effective masses", "method": {"name": "r²SCAN+rVV10 without spin–orbit coupling or phonons, as the bare bands' conductivity masses, averaged over each edge's carriers at 300 K", "program": "The DFT code and BoltzTraP2 26.3.1", "known_error": "We have no test on bands as narrow as its holes', whose masses depend strongly on the functional, and whose real carriers often hop as small polarons, while in our tests the electrons' masses of 12 semiconductors were 8% off HSE06's."}, "notes": ["A carrier's mass is the harmonic mean over directions.", "The distance to the next band is the least at one k-point, among the states within 0.1 eV of the edge.", "A density-of-states mass gives the effective density of states at 300 K, and can lie under the conductivity mass where a band isn't parabolic.", "Values are capped at 50 mₑ. A heavier mass is only rough, and the interpolation's noise can make it far too light.", "Coordinates of k are in the reciprocal axes of the conventional cell.", "The remaining notes are on the crystal's structure and ground state.", "The gap in r²SCAN+rVV10 is typically 20 to 30% too narrow, by our tests."], "caution": "Some of these results are doubtful; see the notes after them.", "values": {"electron_mass_mₑ": 1.3, "electron_masses_by_direction_mₑ": {"along [01−1]": 0.82, "at 4° from [011]": 1.0, "at 2° from the normal to the bc plane": 20}, "electron_mass_within_layers_mₑ": 0.91, "electron_density_of_states_mass_mₑ": 2.6, "effective_density_of_conduction_states_at_300_K_per_cm3": 1.1e+20, "conduction_bottom_at": "near k = (−0.33, 0.03, 0.03)", "distance_to_the_next_conduction_band_eV": 0.58, "hole_mass_mₑ": 16, "hole_masses_by_direction_mₑ": {"at 17° from the normal to the ac plane": 9.6, "at 9° from c": 16, "at 9° from the normal to the bc plane": "over 50"}, "hole_mass_within_layers_mₑ": 12, "hole_density_of_states_mass_mₑ": 13, "effective_density_of_valence_states_at_300_K_per_cm3": 1.2e+21, "valence_top_at": "zone-boundary point k = (0, 0.5, 0.5)", "distance_to_the_next_valence_band_eV": 0.0}, "structure": {"cell": {"a": 7.159, "b": 9.654, "c": 10.064, "alpha": 63.96, "beta": 85.22, "gamma": 70.63}, "sites": [["N", "2i", 0.2607, 0.9716, 0.6485], ["H", "2i", 0.061, 0.2356, 0.7685], ["H", "2i", 0.1878, 0.7318, -0.0342], ["H", "2i", 0.1599, 0.9587, 0.728], ["H", "2i", 0.2451, 0.6982, 0.1238], ["H", "2i", 0.2235, 0.0943, 0.5762], ["H", "2i", 0.1997, 0.2085, 0.8915], ["H", "2i", 0.2512, 0.9096, 0.589], ["H", "2i", 0.4327, 0.8255, 0.2678], ["H", "2i", 0.4029, 0.9337, 0.6937], ["H", "2i", 0.4508, 0.477, 0.9084], ["H", "2i", 0.4457, 0.3396, 0.4384], ["Zn", "1a", 0, 0, 0], ["Zn", "2i", 0.1536, 0.6392, 0.5224], ["Zn", "2i", 0.1607, 0.2922, 0.1615], ["P", "2i", 0.2683, 0.9349, 0.2968], ["P", "2i", 0.256, 0.4163, 0.3651], ["P", "2i", 0.2733, 0.4901, 0.8487], ["O", "2i", 0.0993, 1.0014, 0.1808], ["O", "2i", 0.1264, 0.656, 0.8319], ["O", "2i", 0.1325, 0.3109, 0.462], ["O", "2i", 0.1811, 0.591, 0.3517], ["O", "2i", 0.1588, 0.1484, 0.8479], ["O", "2i", 0.2111, 0.8417, 0.4541], ["O", "2i", 0.2272, 0.7803, 0.0215], ["O", "2i", 0.209, 0.3453, 0.9554], ["O", "2i", 0.2717, 0.4241, 0.2105], ["O", "2i", 0.3137, 0.482, 0.7005], ["O", "2i", 0.3336, 0.0732, 0.292]], "relaxed_in": "r²SCAN+rVV10", "starting_structure": "a measured one from the Crystallography Open Database"}, "ground_state": {"method": "r²SCAN+rVV10", "program": "dft", "energy_above_hull_meV_per_atom": 14, "magnetic_order": "none"}, "notes_on_the_results": {"notes": ["Holes, whose edge lies at the zone-boundary point k = (0, 0.5, 0.5): 9.61 mₑ at 17° from the normal to the ac plane, 15.6 at 9° from c and 72 at 9° from the normal to the bc plane, with a harmonic mean of 16.5. Within the layers the mass runs from 9.62 mₑ at 20° from the normal to the ac plane to 15.9 at 4° from c, with a harmonic mean of 12.0. Their density-of-states mass, with all bands and valleys, is 12.9 mₑ. At the edge's own wavevector, the next band lies 0.19 eV lower. Among the states within 0.1 eV of the edge, that vertical distance falls to zero.", "HSE06 puts the conduction bottom at zone-boundary point k = (0.5, 0, 0), so the electrons' masses may differ from these.", "HSE06 puts the valence top at zone-boundary point k = (0.5, 0, 0), so the holes' masses may differ from these."]}, "run_times": {"this_property": ["r²SCAN+rVV10 single point with band energies, 6 runs (57 atoms, 24 k-points): from 20 s (bands at 2 k-points) to 72 s (bands at 320 k-points) on 16 vCPUs, summing to 5.0 min.", "BoltzTraP2, band interpolation and Boltzmann transport (57 atoms, 11 bands, 589 irreducible k-points): 8 s on 4 vCPUs (AMD EPYC).", "Together these used 81 vCPU-minutes."]}}